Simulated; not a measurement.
{"formula": "NaAg2US4", "space_group": "I-4m2", "property": "orbital make-up of the electronic states", "method": {"name": "r²SCAN, with Löwdin's projections of the states", "program": "our DFT code", "known_error": "In our tests on 61 crystals, our DFT code and VASP agreed within 0.05 eV on a centre and 1 point on a share nine times in ten, but another choice of orbitals often changes a share by 10 to 60% of itself, and typically moves a centre by 0.1 eV, or by 0.3 for an early metal's d and 0.7 for a metal's p."}, "notes": ["Our DFT code projects the states on free atoms' orbitals, made orthogonal by Löwdin's method, and our own script averages over energy, so counts and shares are approximate.", "A shell's centre is the mean energy of the middle 80% of its filled states, over all its element's atoms, and its marks are the means around their 10% and 90% points. Its count includes its share of the bonds, so a formally empty shell has one too.", "Energies are from the Fermi level, and states are counted down to −12 eV, or −17 for U 6d and S 3p. A shell may have gaps between its marks, so its centre is a mean and needn't be a level. Weight in a distant band can pull a mark far out, and the centre too.", "In reality the 5f states of U are much changed by spin–orbit coupling and by correlation, which are left out, so their figures are only a rough guide.", "Densities of states are of both spins, and are converged to about 5%, except beside narrow peaks and in dips. Those at the Fermi level are averaged over about 0.1 eV, so beside a steep edge they take in its tail.", "The rest of the states lies in shells that aren't named, such as most elements' outer s, or in no orbital, as between the atoms. Most metals' empty p shells aren't projected on, so their neighbours' counts and shares take in part of that weight.", "The d shell of U is wide enough to take in part of the neighbours' states, so its weight in the filled states and at the Fermi level can be too high.", "The remaining notes are on the crystal's structure and ground state.", "A partly filled 5f shell has several states in r²SCAN, and a calculation can end in one that is up to 0.1 eV per atom above the lowest, with another gap and another ranking of the magnetic orders.", "The ground state's moments on uranium are the spins alone, without the orbital moments that spin–orbit coupling brings. The real moments on uranium, and their order, may be quite different, or they may vanish.", "r²SCAN puts the filled 5f levels of uranium too high and the empty ones too low, which can close a gap.", "r²SCAN can give a metal moments that are too large, or that the real one lacks, and can choose the wrong order."], "caution": "Some of these results are doubtful; see the notes after them.", "structure": {"cell": {"a": 5.416, "c": 11.267}, "sites": [["Na", "2a", 0, 0, 0], ["Ag", "2b", 0, 0, 0.5], ["Ag", "2c", 0, 0.5, 0.25], ["U", "2d", 0, 0.5, 0.75], ["S", "4e", 0, 0, 0.2472], ["S", "4f", 0, 0.5, 0.5235]], "relaxed_in": "r²SCAN", "starting_structure": "a calculated one from the Alexandria database"}, "values": {"filled_shells": {"Ag 4d": {"electrons_per_atom": 9.8, "centre_eV": -3.9, "lower_mark_eV": -5.0, "upper_mark_eV": -2.2}, "U 6d": {"electrons_per_atom": 2.6, "centre_eV": null, "lower_mark_eV": null, "upper_mark_eV": -2.5}, "U 5f": {"electrons_per_atom": 2.9, "centre_eV": -1.63, "lower_mark_eV": -3.3, "upper_mark_eV": -0.8}, "S 3p": {"electrons_per_atom": 4.7, "centre_eV": -3.26, "lower_mark_eV": -5.1, "upper_mark_eV": -1.3}}, "states_at_the_fermi_level_per_eV_per_atom": 0.078, "mean_states_per_eV_per_atom_in_ranges_from_the_fermi_level": {"−1.5 to 0 eV": 0.41, "−0.3 to 0 eV": 0.068, "0 to 0.3 eV": 0.29, "0 to 1.5 eV": 0.86}, "shares_at_the_fermi_level_percent": {"U 5f": 71, "S 3p": 17, "Ag 4d": 7, "U 6d": 2, "the rest": 3}, "states_at_the_fermi_level_per_eV_per_atom_of_its_element": {"Ag 4d": 0.021, "U 6d": 0.011, "U 5f": 0.44, "S 3p": 0.027}}, "ground_state": {"method": "r²SCAN", "program": "our DFT code", "energy_above_hull_meV_per_atom": 26, "magnetic_order": "antiferromagnetic", "kind_of_order_is_decided_in_this_method": false}, "notes_on_the_results": {"notes": ["Part of U 6d lies far down, among the s bands, which pull its lower mark down to −13.2 eV, and can pull its centre too, which comes out at −5.71 eV, so neither is given as a value.", "Averaged over about 0.1 eV, the curve that gives the ranges' means has 0.148 at its own Fermi level, so the figures at the Fermi level depend much on how the states are smeared and sampled.", "Within 1.5 eV of the Fermi level the density of states, per eV and atom and averaged over about 0.1 eV, is highest (1.98) at +1.05 eV. It stays above half of that from +0.73 to +1.23 eV. Within 1.5 eV of the Fermi level it is lowest (0.051) at −0.15 eV.", "The remaining notes are on the crystal's structure and ground state.", "The magnetic order is undecided, since the lowest states are too close to rank with confidence.", "The ground state's bands, in r²SCAN, touch or overlap only slightly, and that functional can close a real gap.", "Spin–orbit coupling takes the ground state's density of states at the Fermi level from 0.08 to 0.13 per eV per atom."]}, "run_times": {"this_property": ["Our DFT code, r²SCAN single point with density of states (16 atoms, 196 k-points, 864-point k-mesh for the density of states, spin-polarised): 1.8 min on 16 vCPUs (Intel Xeon)."]}}